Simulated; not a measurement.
{"material": "amorphous Si₆₄Ge₃₆ oxide", "family": "silicate glasses and oxynitrides", "design": {"base": "Si", "second": "Ge", "second_percent": 36, "third": null, "third_percent": 0, "fourth": null, "fourth_percent": 0, "nitrogen": 0}, "nominal_atomic_percent": {"Ge": 12.0, "O": 66.67, "Si": 21.33}, "method": "The learned potential PET-MAD-S 1.6 cooled 6 melts of about 100 atoms (starting temperature 3900 to 4500 K) at 87 to 99 K/ps, with its pressure corrected to DFT's, to 45% of their starting temperature, and then to 300 K in a few ps. r²SCAN+rVV10 then relaxed each glass's atoms and volume at 0 K. Springs kept the hot anions from pairing. So fast a quench leaves more disorder than a real glass has, and the composition may really crystallise or unmix. VASP then calculated the cells in r²SCAN+rVV10 at one k-point, without spin. A cell counts as relaxed if no force is over 0.15 eV/Å. A learned potential proposes how the ions follow a strain or a field, and directions in which it slides are pinned. That can leave one cell's modulus a fifth too high. The moduli are Voigt's averages, an upper bound. Neighbours are counted within 1.32 times the cation's usual distance to its three nearest anions, and their means are over the cations. The mean bond length averages each kind of bond's median. The formation energy is from the elements' crystals and molecules, whose runs had their own cutoff and k-meshes, with no correction. The electrons' responses are plain r²SCAN's. The spectrum is of independent electrons on a finer mesh, with the empty bands raised by HSE06's shift. Tauc's line is fitted where α is 30,000 to 200,000 per cm, and no gap is given where it ends well below the cells' lowest transitions. The index is at 633 nm, from ε∞ in a finite field, with that spectrum's dispersion.", "check_against_measurements": {"summary": "Against measurements on dense films and bulk glasses of oxides and oxynitrides, this method's mean error, and its root-mean-square error in a change, were: density 1% low and 5% (45 cases); Young's modulus 18% low and 21% (29 cases); index 1% high and 3% (34 cases); dielectric constant κ 3% low and 37% (76 cases); Tauc gap 13% low and 23% (31 cases, and 1 with no value). Over amorphous materials of all sorts, they were 1% high and 2% for 50 bond lengths, and 1% high and 13% for 53 coordination numbers. No formation energy or thermal conductivity was compared.", "properties": {"density": {"bar": "met", "least_change_taken_as_resolved": "12%"}, "Young's modulus": {"bar": "missed, with an error in a change of 21% (23% among films), against a bar of 11% and 64% for predicting no change", "least_change_taken_as_resolved": "26%"}, "refractive index": {"bar": "missed, with an error in a change of 4.1% among films, against a bar of 3.5% and 19% for predicting no change", "least_change_taken_as_resolved": "7%"}, "dielectric constant κ": {"bar": "missed, with an error in a change of 37% (45% among films), against a bar of 15% and 90% for predicting no change", "least_change_taken_as_resolved": "45%"}, "Tauc gap": {"bar": "missed, with an error in a change of 23%, against a bar of 9% and 39% for predicting no change", "least_change_taken_as_resolved": "26%"}, "mean bond length": {"bar": "missed, with an error in a change of 2.7% among films, against a bar of 2% and 22% for predicting no change", "least_change_taken_as_resolved": "4%"}, "mean coordination number": {"bar": "missed, with an error in a change of 13% (15% among films), against a bar of 10% and 69% for predicting no change", "least_change_taken_as_resolved": "17%"}}}, "density_g_per_cm3": {"mean": 2.772, "standard_error": 0.027, "cells": 6}, "youngs_modulus_gpa": {"mean": 62.595, "standard_error": 1.897, "cells": 6}, "refractive_index": {"mean": 1.523, "standard_error": 0.005, "cells": 4}, "static_dielectric_constant": {"mean": 4.392, "standard_error": 0.058, "cells": 4}, "tauc_gap_ev": {"mean": 5.831, "standard_error": 0.234, "cells": 4}, "mean_coordination": {"mean": 4.005, "standard_error": 0.005, "cells": 6}, "mean_bond_length_angstrom": {"mean": 1.667, "standard_error": 0.001, "cells": 6}, "formation_energy_ev_per_atom": {"mean": -2.515, "standard_error": 0.007, "cells": 6}, "reuss_lower_bound_on_youngs_modulus_gpa": 56.13, "neighbours": {"Ge": {"O": {"number": 4.014, "median_distance_angstrom": 1.747}}, "O": {"Ge": {"number": 0.722, "median_distance_angstrom": 1.747}, "Si": {"number": 1.28, "median_distance_angstrom": 1.622}}, "Si": {"O": {"number": 4.0, "median_distance_angstrom": 1.622}}}, "spectrum": {"note": "Near and below the gap it includes the defect states that so fast a quench leaves.", "photon_energy_ev": [4.8, 5.3, 5.8, 6.3, 6.8, 7.3, 7.8, 8.3, 8.8], "epsilon_2": [0.0, 0.0, 0.0, 0.03, 0.175, 0.362, 0.612, 0.776, 0.858]}, "notes_on_the_results": {"remarks": ["HSE06's highest filled and lowest empty levels at Γ, which may be a defect's, lie 6.12, 5.94, 5.95, 6.17 eV apart in the cells. It puts the six levels on each side of the gap 1.37 eV further apart, on average, than r²SCAN does.", "Tauc's line is fitted to the cells' mean r²SCAN spectrum of independent electrons, raised by that much, where α is 30,000 to 200,000 cm⁻¹. α first reaches 10,000 cm⁻¹ at 6.40 eV and 100,000 cm⁻¹ at 7.50 eV.", "The cells' own indices are 1.514, 1.522, 1.519, 1.537, and those cells' mean density is 2.794 g/cm³."]}, "run_times": ["melt and quench on the learned potential PET-MAD-S 1.6 (with VASP's single points, to correct its pressure), 4 runs (99 atoms): 6,201 to 7,591 s each on 4 vCPUs (AMD EPYC).", "r²SCAN+rVV10 relaxation in VASP, 6 runs (99 to 102 atoms): 519 to 1,653 s each on 16 vCPUs (AMD EPYC, Intel Xeon).", "r²SCAN response to a field in VASP, 4 runs (99 to 102 atoms): 1,410 to 2,679 s each on 16 vCPUs (AMD EPYC).", "r²SCAN+rVV10 force constants in VASP, 4 runs (99 to 102 atoms): 1,139 to 3,195 s each on 16 vCPUs (AMD EPYC, Intel Xeon).", "r²SCAN+rVV10 elastic constants in VASP, 6 runs (99 to 102 atoms): 1,441 to 4,283 s each on 16 vCPUs (AMD EPYC, Intel Xeon).", "HSE06 levels in VASP, 4 runs (99 to 102 atoms): 247 to 324 s each on 16 vCPUs (AMD EPYC).", "r²SCAN optical spectrum in VASP, 4 runs (99 to 102 atoms): 504 to 1,074 s each on 16 vCPUs (AMD EPYC).", "melt and quench on the learned potential PET-MAD-S 1.6, 2 runs (102 atoms): 4,844 to 5,424 s each on 4 vCPUs (Intel Xeon)."]}